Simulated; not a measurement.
{"formula": "La2PdZn", "space_group": "P2_1/m", "property": "optical response and colour of a metal", "method": {"name": "r²SCAN", "program": "dft", "known_error": "In our tests on 21 metals, its reflectance near 633 nm missed the measured one by 4 percentage points in the median, but by 19 to 28 in copper, TiN and AuAl₂, and in an earlier test by 38 in VN."}, "notes": ["The spectrum is that of independent particles, without local fields or spin–orbit coupling. The free electrons' damping isn't calculated, but taken as 0.1 eV. The transitions between bands are smeared by 0.1 eV, and their lifetimes, which would smooth peaks and dips, are left out.", "A reflectance is a flat surface's at normal incidence, and the colour is that of its mirror reflection in daylight. They and ε are means over polarisations. The film is free-standing and has that mean ε, and the sunlight is AM1.5G. The sphere is far smaller than the wavelength, and a value for a range is a mean over photon energy.", "r²SCAN misplaces the f levels of La, so the transitions from or to them are unreliable.", "The lowest plasmon is taken as the first energy at which ε₁ rises through zero with an ε₂ under 2, or under 5 if that zero is sharp. The strongest peak of energy loss can lie far higher. Over 8 eV ε₁ often grazes zero, so the plasmon can be many eV wide, and another zero could have counted. Its energy hasn't been tested against measurement."], "caution": "The crystal's structure or ground state is in some doubt; see the notes after the results.", "structure": {"cell": {"a": 6.096, "b": 4.718, "c": 8.002, "beta": 112.09}, "sites": [["La", "2e", 0.1843, 0.25, 0.4229], ["La", "2e", 0.7152, 0.25, 0.9295], ["Pd", "2e", 0.1726, 0.25, 0.7877], ["Zn", "2e", 0.6272, 0.25, 0.2886]], "relaxed_in": "r²SCAN", "starting_structure": "a calculated one from the Alexandria database"}, "values": {"unscreened_plasma_energy_of_free_electrons_eV": 2.9, "least_unscreened_plasma_energy_over_polarisations_eV": 2.61, "polarisation_of_plasmon_and_onset": "in the direction in which the crystal conducts best", "lowest_plasmon_eV": 11.6, "interband_onset_eV": null, "reflectance_percent": {"450 nm": 41, "550 nm": 54, "633 nm": 59, "650 nm": 61}, "permittivity_at_633_nm": {"ε1": -7.0, "ε2": 12}, "interband_ε2": {"0.5 eV": 79, "0.75 eV": 56, "1 eV": 43, "1.25 eV": 32, "1.5 eV": 23, "2 eV": 12, "3 eV": 8.3, "5 eV": 4.5}, "plasmonic_quality_−ε1/ε2_at_633_nm": 0.57, "colour_CIELAB": {"L*": 79, "a*": 0, "b*": 13, "C*": 13}, "sunlight_absorbed_by_an_opaque_piece_percent": 39, "daylight_through_a_10_nm_film_percent": 39, "width_of_hyperbolic_range_eV": 0.0, "absorption_of_a_small_sphere_in_water_um2_per_um3": {"400 to 700 nm": 26, "700 to 1350 nm": 5.1}, "mean_interband_ε2_from_800_to_2500_nm": 44}, "ground_state": {"method": "r²SCAN", "program": "dft", "energy_above_hull_meV_per_atom": 29, "magnetic_order": "none"}, "notes_on_the_results": {"notes": ["The free electrons' plasma energy is 2.90 eV (3.1 nearly perpendicular to the bc plane, 2.9 along b and 2.6 at 9° from c). The plasmon is given for light polarised in the direction in which the crystal conducts best. That polarisation's ε₁ first rises through zero at 3.30 eV, but with an ε₂ of 8.2 that is too damped to count as a plasmon. The lowest zero that is sharp, or has little loss, is the plasmon at 11.60 eV.", "Up to 8 eV, the mean ε₂ of the transitions between bands has local peaks of 11 at 3.6 eV and 5.7 at 5.4 eV. For light polarised in the direction in which the crystal conducts best, the ε₂ of the transitions between bands is already over 1 at 0.3 eV, the lowest energy that is looked at, so no onset is given. A clear window, in which it stays under 1 just above the plasmon, is looked for only where the plasmon lies under 5 eV.", "At 633 nm, by axis, ε is −11 + 13i at 36° from c, −6.5 + 14i at 13° from a and −3.4 + 9.9i along b. Depending on the polarisation, the reflectance runs from 51 to 67%, a contrast of 16 points.", "Between 0.5 and 5 eV, a small sphere of it in water absorbs with its most prominent peak at 4.92 eV, where its cross-section for each volume is 101 μm² per μm³ and ε is −2.8 + 4.4i for the polarisation that absorbs most. The sphere's plasmon needs ε₁ near −3.5 and a small ε₂.", "From 2.66 eV to 3.89 eV, ε₁ is negative for one polarisation and positive for another, and that is the widest of several such stretches. But to count as hyperbolic it has to be larger in size than ε₂ in both, and no such range is 0.05 eV wide. Within that stretch it comes nearest at 3.56 eV, where ε is −2.2 + 12i at 20° from c and 2.2 + 11i along b.", "The remaining notes are on the crystal's structure and ground state.", "Learned potentials relaxed some other structures of this formula and put them higher, and DFT didn't calculate them, so one may still be lower."]}, "run_times": {"this_property": ["r²SCAN single point with independent-particle optics (8 atoms, 270 k-points, 135-point k-mesh for the optics, 170 bands, k·p interpolation between the k-points): 2.2 min on 4 vCPUs (AMD EPYC)."]}}